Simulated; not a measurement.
{"formula": "C7H11CuI2N2", "space_group": "C2/m", "property": "band gap", "method": {"name": "HSE06, without phonons or spin–orbit coupling, but for the values that name the coupling", "program": "dft", "known_error": "In our tests on 80 compounds of Cu or Ag, HSE06 missed the measured gap by 0.35 eV on average, and was usually too narrow."}, "notes": ["The change that spin–orbit coupling makes to the gap is from HSE06 made self-consistent with it.", "Coordinates of k are in the reciprocal axes of the conventional cell.", "The remaining notes are on the crystal's structure and ground state.", "r²SCAN binds monovalent Cu in halides too weakly against divalent Cu and the metal, by 0.3 to 0.5 eV for each Cu atom in our tests against measurement. So it makes the real CuCl, CuBr and CuI unstable, and halides with less Cu too stable."], "structure": {"cell": {"a": 19.377, "b": 6.445, "c": 8.738, "beta": 101.06}, "sites": [["N", "4i", 0.1794, 0, 0.8301], ["N", "4i", 0.26, 0, 0.0634], ["H", "4i", 0.0516, 0, 0.692], ["H", "4i", 0.1407, 0, 0.8952], ["H", "4i", 0.1978, 0, 0.4594], ["H", "4i", 0.2197, 0, 0.1225], ["H", "4i", 0.3108, 0, 0.1212], ["H", "4i", 0.355, 0, 0.8816], ["H", "4i", 0.3928, 0, 0.6369], ["H", "8j", 0.0707, 0.1363, 0.5286], ["H", "8j", 0.1653, 0.3643, 0.5116], ["Cu", "4g", 0, 0.2951, 0], ["C", "4i", 0.084, 0, 0.6028], ["C", "4i", 0.1605, 0, 0.6718], ["C", "4i", 0.2127, 0, 0.5855], ["C", "4i", 0.2473, 0, 0.9077], ["C", "4i", 0.2841, 0, 0.6597], ["C", "4i", 0.3008, 0, 0.8203], ["C", "4i", 0.3403, 0, 0.5647], ["I", "4i", 0.0869, 0, 0.1518], ["I", "4i", 0.4488, 0, 0.2099]], "relaxed_in": "r²SCAN+rVV10", "starting_structure": "a measured one from the Crystallography Open Database"}, "values": {"band_gap_eV": 2.67, "gap_type": "direct", "valence_top_at": "zone-boundary point k = (1, 0, −0.5)", "conduction_bottom_at": "zone-boundary point k = (1, 0, −0.5)", "least_direct_gap_eV": 2.67, "band_gap_with_spin_orbit_eV": 2.55, "gap_type_with_spin_orbit": "indirect, but nearly direct", "least_direct_gap_with_spin_orbit_eV": 2.56}, "ground_state": {"method": "r²SCAN+rVV10", "program": "dft", "energy_above_hull_meV_per_atom": 127, "band_gap_eV": 1.56, "band_gap_with_spin_orbit_eV": 1.51, "magnetic_order": "none"}, "notes_on_the_results": {"notes": ["The valence bands are as high at the zone-boundary point k = (0, 0, 0.5), to within 0.01 eV.", "The remaining notes are on the crystal's structure and ground state.", "Its volume ends 8% smaller than in the measured structure from which it began. The calculation leaves out thermal and zero-point expansion."]}, "run_times": {"this_property": ["HSE06 single point with band energies (46 atoms, 25 k-points, bands at 5 k-points): 36 s on 32 vCPUs (AMD EPYC).", "HSE06 single point with band energies (46 atoms, 9 k-points, bands at 2 k-points): 26 s on 16 vCPUs (AMD EPYC).", "HSE06+SOC single point with band energies (46 atoms, 9 k-points, bands at 2 k-points): 1.8 min on 32 vCPUs (AMD EPYC).", "Together these used 84 vCPU-minutes."]}}